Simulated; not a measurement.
{"title": "The residual resistivity of Ta (bcc) with Al on sites of Ta, 3.0 for each 100 of all its sites", "composition, at.%": {"Ta": 97.0, "Al": 3.0}, "the perfect crystal": "Ta (bcc), Im-3m (229)", "series": ["The residual resistivity of Ta (bcc) with Al on sites of Ta", "The residual resistivity of Ta (bcc) with defects, about 3 for each 100 of all the crystal's sites", "The residual resistivity of metals with Al on sites of the host, about 3 for each 100 of all the crystal's sites"], "method": "The Kubo–Greenwood formula, summed by our own script on the levels and velocities of plane-wave PAW DFT in VASP 6.6.1, in r²SCAN, PBEsol and LDA, all on structures that PBEsol relaxed at 400 eV on 2×2×2 k-points. Each method has one self-consistent run on each cell, on 8 other inequivalent k-points, at 400 eV, with a Gaussian smearing of 0.1 eV and the PBE PAW datasets Al and Ta. The runs have no spin, and no moments were tried. A periodic cell conducts perfectly by itself, so each one's conductivity, as a mean over directions, was summed with an added scattering rate η of 0.1 to 0.5 eV (a Lorentzian's half width), and fitted to 1/(ρ + aη) + cη. The result is the cells' mean ρ, and the extrapolation is our own. The atoms are at rest, so it leaves out phonons, as well as grain boundaries, surfaces, spin–orbit coupling and localisation beyond the cell.", "structures found by": "Three supercells of different shapes each had 200 Ta sites. In each, 6 random Ta atoms were replaced by Al. Each cell was shaken and relaxed on the learned potential PET-MAD, and PBEsol then relaxed its atoms and its cell. The disorder is frozen in, and wasn't annealed. We didn't calculate whether the crystal would hold so much, or would hold it in this form, so a real film may instead have other defects, clusters or a second phase.", "our tests": "We compared about 680 of our results with about 3 defects for each 100 sites, in PBEsol, with the dilute limit by another method and program, which they needn't match exactly. In hosts with ample carriers, about 530 defects with no spin gave a median of 0.99 times that limit, with four fifths between 0.78 and 1.22 times, and all between 0.3 and 2.5. Another 70 weak scatterers, whose limit is under 5 µΩ·cm, gave 0.8 to 2.3 times, and 34 that were run with spin 0.2 to 1.9. In semimetals and other hosts with few carriers, 46 gave 0.1 to 3.3 times. That leaves out the cases that we call unresolved and ten whose guests lay in another place, and no larger amount was compared. The functionals share these errors, so their spread is no bound on them.", "lab check": "This method narrowly passed its lab check on crystals. r²SCAN (or PBEsol, for three with moments) was off by a factor of 1.32 on average, where our limit for passing is 1.35, against the measured residual resistivities of 21 crystals with 2 to 26% of vacancies or solutes. It gave 0.6 to 1.3 times the measured value, but 3.5 times for one nitride whose perfect crystal is unstable. It put in the right order all ten pairs that differ only in amount, and whose measured values differ by over 20%. None had interstitials or exchanged atoms, and none was of NiAl, TiN, Ru, Mo, Rh or Ir.", "results": {"r²SCAN": {"the residual resistivity, in µΩ·cm": 15.8, "the same from each cell alone, µΩ·cm": [15.6, 17.3, 14.3], "the same from η of 0.2 to 0.6 eV, µΩ·cm": 16.2, "the same for the perfect crystal, which should give zero, µΩ·cm": 0.0, "states at the Fermi level, per eV and atom": 1.1, "the perfect crystal's states there": 1.2}, "PBEsol": {"the residual resistivity, in µΩ·cm": 15.8, "the same from each cell alone, µΩ·cm": [16.1, 17.4, 13.8], "the same from η of 0.2 to 0.6 eV, µΩ·cm": 16.2, "the same for the perfect crystal, which should give zero, µΩ·cm": 0.0, "states at the Fermi level, per eV and atom": 1.2, "the perfect crystal's states there": 1.3}, "LDA": {"the residual resistivity, in µΩ·cm": 15.8, "the same from each cell alone, µΩ·cm": [16.5, 17.3, 13.6], "the same from η of 0.2 to 0.6 eV, µΩ·cm": 16.2, "the same for the perfect crystal, which should give zero, µΩ·cm": 0.0, "states at the Fermi level, per eV and atom": 1.2, "the perfect crystal's states there": 1.3}}, "the methods' range, as % of their mean": 0, "the resistivity over the number of defects for each 100 of all the sites, µΩ·cm": {"r²SCAN": 5.3, "PBEsol": 5.3, "LDA": 5.3}, "each element's rough share of the states at the Fermi level within the atoms' spheres, in r²SCAN, %": {"Ta": 100, "Al": 0}, "the relaxed cells, in PBEsol": {"density, g/cm³": 16.8, "the perfect crystal's density, g/cm³": 17.1, "swelling over the perfect crystal with as many sites, % by volume (unsure by 0.5 points or more)": -0.3, "the largest principal strain of any cell against the perfect crystal, at equal volumes, % (unsure by up to 2 points)": 0.2, "rms move of the atoms from their sites, Å": 0.02, "shortest and typical distance from an atom of the first element to the nearest of the second, Å": {"Al–Al": [2.89, 4.72], "Al–Ta": [2.82, 2.84], "Ta–Ta": [2.78, 2.82]}}, "the first cell": {"vectors, Å": [[-3.271, -6.536, -13.073], [3.259, -13.076, 6.541], [-14.711, -1.646, 4.907]], "atoms, Å": [["Al", -8.18, -11.44, -4.9], ["Al", -9.82, -16.36, 0.02], ["Al", -4.91, -11.44, 1.64], ["Al", -13.07, -6.54, 3.26], ["Al", -9.84, -3.31, 3.3], ["Al", -8.15, -1.63, 1.62], ["Ta", -9.82, -19.62, -3.25], ["Ta", -8.19, -18.02, -4.87], ["Ta", -6.56, -16.36, -6.53], ["Ta", -6.54, -19.62, -3.25], ["Ta", -4.91, -17.98, -4.9], ["Ta", -3.28, -16.35, -6.53], ["Ta", -1.65, -14.71, -8.16], ["Ta", -1.64, -17.99, -4.9], ["Ta", -14.72, -14.72, -4.9], ["Ta", -13.07, -13.09, -6.52], ["Ta", -14.71, -17.99, -1.62], ["Ta", -13.09, -16.35, -3.27], ["Ta", -11.44, -14.73, -4.89], ["Ta", -9.82, -13.11, -6.54], ["Ta", -8.19, -11.45, -8.15], ["Ta", -6.55, -9.81, -9.8], ["Ta", -4.9, -8.17, -11.43], ["Ta", -13.1, -19.62, 0.02], ["Ta", -11.47, -18.01, -1.64], ["Ta", -9.81, -16.35, -3.26], ["Ta", -8.18, -14.69, -4.89], ["Ta", -6.54, -13.1, -6.56], ["Ta", -4.91, -11.44, -8.18], ["Ta", -3.27, -9.81, -9.81], ["Ta", -8.17, -18.01, -1.65], ["Ta", -6.55, -16.35, -3.28], ["Ta", -4.92, -14.72, -4.9], ["Ta", -3.29, -13.08, -6.53], ["Ta", -1.64, -11.44, -8.14], ["Ta", -4.92, -17.97, -1.62], ["Ta", -3.28, -16.34, -3.27], ["Ta", -1.66, -14.7, -4.9], ["Ta", 0.0, -16.34, -3.27], ["Ta", -16.34, -9.81, -6.53], ["Ta", -14.71, -8.16, -8.16], ["Ta", -14.72, -11.45, -4.91], ["Ta", -13.05, -9.82, -6.54], ["Ta", -11.44, -8.15, -8.18], ["Ta", -14.7, -14.72, -1.62], ["Ta", -13.09, -13.07, -3.27], ["Ta", -11.43, -11.45, -4.91], ["Ta", -9.83, -9.8, -6.57], ["Ta", -8.19, -8.18, -8.17], ["Ta", -6.55, -6.54, -9.81], ["Ta", -13.06, -16.36, 0.0], ["Ta", -11.46, -14.71, -1.64], ["Ta", -9.83, -13.1, -3.25], ["Ta", -6.53, -9.79, -6.55], ["Ta", -4.9, -8.17, -8.18], ["Ta", -3.27, -6.54, -9.8], ["Ta", -11.47, -18.01, 1.66], ["Ta", -8.18, -14.72, -1.66], ["Ta", -6.52, -13.08, -3.25], ["Ta", -4.93, -11.45, -4.91], ["Ta", -3.29, -9.81, -6.53], ["Ta", -16.34, -9.82, -3.26], ["Ta", -8.16, -18.0, 1.65], ["Ta", -6.56, -16.34, 0.01], ["Ta", -4.92, -14.72, -1.63], ["Ta", -3.29, -13.07, -3.25], ["Ta", -1.62, -11.44, -4.9], ["Ta", -3.27, -16.33, 0.01], ["Ta", -1.64, -14.71, -1.64], ["Ta", 0.0, -13.08, -3.27], ["Ta", -0.01, -16.34, 0.01], ["Ta", -14.7, -8.17, -4.91], ["Ta", -13.08, -6.53, -6.54], ["Ta", -14.71, -11.45, -1.63], ["Ta", -13.06, -9.82, -3.25], ["Ta", -11.45, -8.18, -4.91], ["Ta", -9.8, -6.54, -6.54], ["Ta", -13.08, -13.08, 0.01], ["Ta", -11.44, -11.46, -1.62], ["Ta", -9.84, -9.8, -3.25], ["Ta", -8.17, -8.19, -4.9], ["Ta", -6.55, -6.55, -6.53], ["Ta", -4.91, -4.9, -8.17], ["Ta", -13.08, -16.36, 3.28], ["Ta", -11.46, -14.7, 1.66], ["Ta", -9.8, -13.08, 0.0], ["Ta", -8.18, -11.45, -1.64], ["Ta", -6.52, -9.81, -3.24], ["Ta", -4.91, -8.17, -4.9], ["Ta", -3.27, -6.54, -6.54], ["Ta", -9.82, -16.35, 3.26], ["Ta", -8.16, -14.7, 1.65], ["Ta", -6.57, -13.08, -0.02], ["Ta", -4.91, -11.45, -1.62], ["Ta", -3.29, -9.82, -3.26], ["Ta", -1.66, -8.19, -4.91], ["Ta", -6.55, -16.34, 3.27], ["Ta", -4.93, -14.7, 1.62], ["Ta", -3.26, -13.09, -0.01], ["Ta", -1.64, -11.44, -1.64], ["Ta", -14.71, -11.44, 1.65], ["Ta", -1.65, -14.71, 1.65], ["Ta", -0.02, -13.07, 0.01], ["Ta", 1.62, -14.7, 1.63], ["Ta", -16.35, -6.56, -3.26], ["Ta", -14.7, -8.18, -1.62], ["Ta", -13.07, -6.55, -3.28], ["Ta", -13.08, -9.82, 0.01], ["Ta", -11.45, -8.17, -1.6], ["Ta", -9.8, -6.56, -3.26], ["Ta", -8.19, -4.9, -4.91], ["Ta", -13.09, -13.09, 3.29], ["Ta", -11.46, -11.45, 1.64], ["Ta", -9.79, -9.81, -0.01], ["Ta", -8.19, -8.17, -1.64], ["Ta", -6.55, -6.54, -3.28], ["Ta", -4.91, -4.9, -4.9], ["Ta", -11.44, -14.72, 4.89], ["Ta", -9.8, -13.08, 3.27], ["Ta", -8.16, -11.45, 1.64], ["Ta", -6.57, -9.79, -0.02], ["Ta", -4.9, -8.16, -1.62], ["Ta", -3.27, -6.53, -3.26], ["Ta", -1.63, -4.9, -4.9], ["Ta", -9.81, -16.35, 6.56], ["Ta", -8.19, -14.73, 4.92], ["Ta", -6.55, -13.09, 3.31], ["Ta", -3.26, -9.79, -0.01], ["Ta", -1.63, -8.17, -1.64], ["Ta", -4.92, -14.72, 4.93], ["Ta", -3.28, -13.1, 3.3], ["Ta", -1.66, -11.44, 1.64], ["Ta", -0.01, -9.8, 0.0], ["Ta", -1.64, -14.73, 4.92], ["Ta", -0.02, -13.08, 3.27], ["Ta", -13.06, -13.09, 6.54], ["Ta", -14.7, -4.91, -1.63], ["Ta", -14.74, -8.2, 1.63], ["Ta", -13.09, -6.56, 0.02], ["Ta", -11.45, -4.91, -1.64], ["Ta", -13.08, -9.8, 3.27], ["Ta", -11.42, -8.19, 1.62], ["Ta", -9.81, -6.53, 0.0], ["Ta", -8.17, -4.9, -1.62], ["Ta", -6.55, -3.26, -3.26], ["Ta", -11.45, -11.44, 4.9], ["Ta", -9.8, -9.83, 3.27], ["Ta", -8.19, -8.16, 1.65], ["Ta", -6.54, -6.55, 0.0], ["Ta", -4.92, -4.91, -1.65], ["Ta", -3.26, -3.27, -3.27], ["Ta", -11.44, -14.74, 8.19], ["Ta", -9.81, -13.07, 6.54], ["Ta", -8.19, -11.44, 4.9], ["Ta", -6.57, -9.79, 3.29], ["Ta", -4.91, -8.19, 1.63], ["Ta", -3.27, -6.54, 0.0], ["Ta", -1.62, -4.9, -1.63], ["Ta", -8.18, -14.72, 8.17], ["Ta", -6.57, -13.08, 6.54], ["Ta", -4.92, -11.45, 4.89], ["Ta", -3.26, -9.79, 3.29], ["Ta", -1.65, -8.18, 1.64], ["Ta", -0.02, -6.55, 0.02], ["Ta", -3.27, -13.05, 6.5], ["Ta", -1.64, -11.44, 4.9], ["Ta", -0.02, -9.81, 3.27], ["Ta", -0.02, -13.08, 6.54], ["Ta", 1.63, -11.45, 4.91], ["Ta", -14.71, -4.89, 1.63], ["Ta", -11.43, -4.89, 1.59], ["Ta", -9.81, -3.27, 0.0], ["Ta", -13.08, -9.82, 6.54], ["Ta", -11.43, -8.18, 4.92], ["Ta", -9.85, -6.51, 3.27], ["Ta", -8.18, -4.91, 1.64], ["Ta", -6.54, -3.3, 0.0], ["Ta", -11.45, -11.46, 8.18], ["Ta", -9.8, -9.82, 6.56], ["Ta", -8.21, -8.16, 4.9], ["Ta", -6.53, -6.54, 3.28], ["Ta", -4.92, -4.89, 1.63], ["Ta", -3.27, -3.27, 0.0], ["Ta", -1.65, -1.63, -1.64], ["Ta", -9.82, -13.09, 9.8], ["Ta", -8.18, -11.46, 8.19], ["Ta", -6.54, -9.82, 6.52], ["Ta", -4.92, -8.18, 4.9], ["Ta", -3.28, -6.55, 3.28], ["Ta", -1.64, -4.9, 1.64], ["Ta", 0.0, -3.25, 0.01], ["Ta", -1.62, -8.18, 4.91], ["Ta", 0.0, -6.54, 3.26], ["Ta", -13.03, -3.3, 3.28], ["Ta", -13.09, -6.56, 6.54], ["Ta", -11.46, -4.93, 4.98], ["Ta", -8.16, -4.93, 4.91], ["Ta", -6.54, -3.29, 3.3], ["Ta", -4.93, -1.64, 1.63], ["Ta", -14.69, -1.66, 4.9]]}, "run_times": ["relaxations with the learned potential PET-MAD, and not DFT, 4 runs (200 atoms): 82 to 104 s each on 4 vCPUs (AMD EPYC).", "PBEsol relaxation, in VASP, 8 runs (200 atoms): 259 to 1,846 s each on 32 vCPUs (AMD EPYC).", "r²SCAN single point with optical matrix elements, in VASP, 6 runs (200 atoms): 2,542 to 4,469 s each on 32 vCPUs (AMD EPYC, Intel Xeon).", "PBEsol single point with optical matrix elements, in VASP, 6 runs (200 atoms): 925 to 2,606 s each on 32 vCPUs (AMD EPYC, Intel Xeon).", "LDA single point with optical matrix elements, in VASP, 6 runs (200 atoms): 1,363 to 2,588 s each on 32 vCPUs (AMD EPYC, Intel Xeon)."]}